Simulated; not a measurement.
{"formula": "LiLaAmSbO6", "space_group": "P-1", "property": "effective masses", "method": {"name": "r²SCAN without spin–orbit coupling or phonons, as the bare bands' conductivity masses, averaged over each edge's carriers at 300 K", "program": "The DFT code and BoltzTraP2 26.3.1"}, "notes": ["A carrier's mass is the harmonic mean over directions.", "The distance to the next band is the least at one k-point, among the states within 0.1 eV of the edge.", "A density-of-states mass is that of one band with both spins which would hold as many carriers.", "The moments are held in their order, which a real crystal may have lost at 300 K. Another order, even of nearly the same energy, can halve or double a heavy mass.", "Values are capped at 50 mₑ. A heavier mass is only rough, and the interpolation's noise can make it far too light.", "In reality an actinide's 5f bands are much changed by spin–orbit coupling and by correlation, which are left out, so the figures for any edge that is made of them are only a rough guide.", "Coordinates of k are in the reciprocal axes of the conventional cell.", "The remaining notes are on the crystal's structure and ground state.", "Nearly all the compounds of Am from which the hull is built are copies of like elements' compounds, so a missing competing phase is likelier than usual.", "A partly filled 5f shell has several states in r²SCAN, and a calculation can end in one that is up to 0.1 eV per atom above the lowest, with another gap and another ranking of the magnetic orders. In our tests against measurement, r²SCAN bound trivalent americium too weakly, by about 0.8 eV for each Am atom, and tetravalent by 0.4. So it can make americium divalent where it really isn't.", "The ground state's moments on americium are the spins alone, without the orbital moments that spin–orbit coupling brings. In trivalent americium, the usual kind, the orbital moment cancels the spin, so americium may really have no moment.", "r²SCAN puts the filled 5f levels of americium too high and the empty ones too low, so the real gap may be much wider than r²SCAN's, as it was by 1.5 to 2 eV in our tests of three dioxides.", "The ground state's two gaps alone don't show whether spin–orbit coupling has inverted the bands.", "With spin–orbit coupling a gap in r²SCAN is usually too narrow, unless the bands are inverted, so it needn't be nearer the real one than the gap without.", "r²SCAN can choose the wrong magnetic order, or give one to a crystal that really has none."], "caution": "Some of these results are doubtful; see the notes after them.", "values": {"electron_mass_mₑ": 6.3, "electron_masses_by_direction_mₑ": {"along [10−1]": 4.4, "at 21° from [101]": 6.0, "at 2° from b": 12}, "electron_density_of_states_mass_mₑ": 3.6, "effective_density_of_conduction_states_at_300_K_per_cm3": 1.7e+20, "conduction_bottom_at": "zone-boundary point k = (0.5, 0.5, 0)", "distance_to_the_next_conduction_band_of_its_spin_eV": 0.05, "distance_to_the_conduction_bottom_of_the_other_spin_eV": 2.41, "hole_mass_mₑ": 19, "hole_masses_by_direction_mₑ": {"at 4° from the normal to the ab plane": 8.8, "at 5° from a": 30, "along b": "over 50"}, "hole_density_of_states_mass_mₑ": 12, "effective_density_of_valence_states_at_300_K_per_cm3": 1e+21, "valence_top_at": "near k = (−0.26, 0.11, 0.03)", "distance_to_the_next_valence_band_of_its_spin_eV": 0.01, "distance_to_the_valence_top_of_the_other_spin_eV": 1.86}, "structure": {"cell": {"a": 5.58, "b": 5.739, "c": 7.898, "alpha": 89.88, "beta": 89.64, "gamma": 89.15}, "sites": [["Li", "1a", 0, 0, 0], ["Li", "1h", 0.5, 0.5, 0.5], ["La", "2i", 0.0098, 0.4504, 0.7512], ["Am", "2i", 0.4933, 0.9494, 0.7498], ["Sb", "1b", 0, 0, 0.5], ["Sb", "1e", 0.5, 0.5, 0], ["O", "2i", 0.0962, 0.9738, 0.2583], ["O", "2i", 0.1855, 0.7104, 0.5478], ["O", "2i", 0.2068, 0.6878, 0.9579], ["O", "2i", 0.2932, 0.1816, 0.5462], ["O", "2i", 0.3206, 0.2071, 0.9542], ["O", "2i", 0.4164, 0.4681, 0.2429]], "relaxed_in": "r²SCAN", "starting_structure": "a guess, made by putting other elements into another crystal's structure, with its cell estimated from like compounds, by learned potentials and a fit to DFT's volumes"}, "ground_state": {"method": "r²SCAN", "program": "dft", "energy_above_hull_meV_per_atom": 27, "magnetic_order": "ferromagnetic", "kind_of_order_is_decided_in_this_method": false}, "notes_on_the_results": {"notes": ["Holes, whose edge lies at a point near k = (−0.26, 0.11, 0.03): 8.84 mₑ at 4° from the normal to the ab plane, 29.9 at 5° from a and 98 along b, with a harmonic mean of 19.1. Their density-of-states mass, that of one band with both spins which would hold as many carriers as all their valleys do, is 12.0 mₑ. At the edge's own wavevector, the next band of its spin lies 0.16 eV lower. Among the states within 0.1 eV of the edge, that vertical distance falls to about 0.01 eV. The other spin's edge lies about 1.86 eV lower.", "HSE06 puts the valence top at zone-boundary point k = (0.5, 0, 0), so the holes' masses may differ from these.", "The gap of these bands, 0.53 eV, is well under HSE06's, 3.16, so their edges may be other states than the real ones, or have other shapes.", "The remaining notes are on the crystal's structure and ground state.", "The magnetic order is undecided, since the lowest states are too close to rank with confidence.", "The gap depends on the order: in r²SCAN and on the same k-points, another state, with opposed spins and no net moment, has a gap that is 0.08 eV wider."], "on_the_method": {"known_error": "We have no test on magnets or on bands as narrow as its electrons' and holes', whose masses depend strongly on the functional, and whose real carriers often hop as small polarons."}}, "run_times": {"this_property": ["r²SCAN single point with band energies, 5 runs (20 atoms, 160 k-points, spin-polarised): from 56 s (bands at 1 k-point) to 2.8 min (bands at 320 k-points) on 16 vCPUs (Intel Xeon), summing to 11 min.", "BoltzTraP2, band interpolation and Boltzmann transport (20 atoms, 8 bands, 367 irreducible k-points): 7 s on 4 vCPUs (AMD EPYC).", "Together these used 2.8 vCPU-hours."]}}